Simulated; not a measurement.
{"formula": "CuCoCr4S8", "space_group": "F-43m", "property": "plasma frequency and Fermi velocity", "method": {"name": "r²SCAN", "program": "The DFT code and BoltzTraP2 26.3.1", "known_error": "In our tests on 28 metals, its plasma frequencies missed the measured ones by 13% in the median and were mostly too high, most of all in the magnets Fe and FeSn, at 1.7 and 2.6 times the measured."}, "notes": ["BoltzTraP2 interpolated the bands from 45 irreducible k-points. The sums over the Fermi surface are at 300 K, without spin–orbit coupling. The plasma frequency is Drude's, unscreened. All electrons are taken to have one mean free path λ, which isn't calculated. Correlations that make electrons heavier are left out.", "These are the figures of the magnetic order that is given, and can change much with that order.", "The remaining notes are on the crystal's structure and ground state.", "Without a U, r²SCAN can turn an insulating sulfide or selenide with moments into a metal, as r²SCAN did GaV₄S₈ in our tests, though most such metals had no gap in HSE06 either.", "r²SCAN can give a metal moments that are too large, or that the real one lacks, and can choose the wrong order."], "caution": "The crystal's structure or ground state is in some doubt; see the notes after the results.", "structure": {"cell": {"a": 9.859}, "sites": [["Cu", "4a", 0, 0, 0], ["Co", "4c", 0.25, 0.25, 0.25], ["Cr", "16e", 0.6261, 0.6261, 0.6261], ["S", "16e", 0.3818, 0.3818, 0.3818], ["S", "16e", 0.8674, 0.8674, 0.8674]], "relaxed_in": "r²SCAN", "starting_structure": "a calculated one from the Materials Project"}, "values": {"plasma_frequency_eV": 1.55, "rms_fermi_velocity_1e5_m_per_s": 1.76, "resistivity_times_mean_free_path_1e-16_ohm_m2": 40.5, "spin_polarisation_of_current_percent": 17}, "ground_state": {"method": "r²SCAN", "program": "dft", "energy_above_hull_meV_per_atom": 5, "magnetic_order": "ferrimagnetic"}, "notes_on_the_results": {"notes": ["The mean plasma frequency is 1.19 eV for the majority spin and 1.00 eV for the minority spin, which add in squares. In these sums the two spins have 0.45 and 0.06 states per eV and atom, with root-mean-square velocities of 1.44 and 3.25 × 10⁵ m/s. With one relaxation time, the current's spin polarisation is 17%, in favour of the majority spin.", "The remaining notes are on the crystal's structure and ground state.", "The Co ions lie on a symmetry axis and, by a rough count from the net moment, may have their d level partly filled, and no run started from a Jahn–Teller distortion that alternates from ion to ion. So r²SCAN could have missed a gap that needs such a distortion, or an order of the orbitals or charges.", "The ground state's Fermi level lies about 0.2 eV below a gap of about 0.6 eV, with 1 hole between them for every 14 atoms."]}, "run_times": {"this_property": ["r²SCAN single point with band energies, 3 runs (14 atoms, 7×7×7 k-mesh, spin-polarised): from 16 s (bands at 20 k-points) to 85 s (bands at 320 k-points) on 16 vCPUs (AMD EPYC), summing to 2.0 min.", "BoltzTraP2, band interpolation and Boltzmann transport, 2 runs (14 atoms, 8 bands): 3 s (45 irreducible k-points) and 4 s (20 irreducible k-points) on 4 vCPUs (Intel Xeon).", "Together these used 33 vCPU-minutes."]}}